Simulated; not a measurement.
{"formula": "ZrMnIr", "space_group": "Imma", "property": "surface energy and work function", "of": {"face": "(0 0 1)", "terminations": ["Zr, with 2 Ir at 0.89 Å and Zr at 1.78 Å beneath it as cut", "2 Mn, with Zr at 0.87 Å beneath it as cut"]}, "method": {"name": "r²SCAN on a slab", "program": "dft", "known_error": "In our r²SCAN tests on four faces of Fe and Ni, work functions were 0.25 to 1.0 eV too low, and Fe's mean surface energy matched measurement; other magnets' are untested."}, "notes": ["The slab was started in the crystal's magnetic order, and no other was tried at the face.", "The surface stress is rough: in our test on one face of a metal, it went from 0.8 to 1.9 N/m with the mesh and the thickness.", "The moments are sizes, for each element's outermost atoms, however deep those lie. Each is within a sphere whose radius is about 0.4 of its atom's shortest bond, so a change in that bond at the face changes the value by that alone.", "The cut breaks 22.1 Zr–Mn (2.99 to 3.13 Å), 14.8 Mn–Ir (2.57 Å), 14.8 Zr–Ir (3.00 to 3.03 Å) and 7.4 Zr–Zr (3.09 Å) bonds per nm², for the two new faces together.", "The slab's two sides differ, so its energy and stress are their means, and any pair of numbers is in the order of the terminations.", "The slab is bare and stoichiometric. A learned potential (PET-OMat) chose its cut and starting positions, from which r²SCAN relaxed it, with its middle held. A reconstruction may have been missed, and no other thickness was tried.", "The values leave out spin–orbit coupling.", "The remaining notes are on the crystal's structure and ground state.", "r²SCAN can give a metal moments that are too large, or that the real one lacks, and can choose the wrong order.", "r²SCAN's large moments on Mn made several metals' volumes over 5% too large in our tests."], "caution": "The crystal's structure or ground state is in some doubt; see the notes after the results.", "structure": {"cell": {"a": 5.029, "b": 5.391, "c": 7.217}, "sites": [["Zr", "4e", 0, 0.25, 0.6259], ["Mn", "4c", 0.25, 0.25, 0.25], ["Ir", "4a", 0, 0, 0]], "relaxed_in": "r²SCAN", "starting_structure": "a calculated one from the Alexandria database", "slab": {"atoms": 48, "thickness_A": 14.4, "surface_cell": {"a": 5.39, "b": 10.06, "gamma": 90.0}}}, "values": {"mean_surface_energy_J_per_m2": 2.33, "work_function_eV": [3.54, 4.0], "mean_tensile_surface_stress_averaged_over_directions_N_per_m": 2.0, "outer_atoms_move_out_from_slab_middle_A": [{"Zr": -0.21}, {"Mn": -0.05}], "moment_within_spheres_of_topmost_atoms_μB": [{"Mn": 3.18}, {"Mn": 3.73}], "their_moment_within_spheres_in_the_crystal_μB": [{"Mn": 3.17}, {"Mn": 3.17}]}, "ground_state": {"method": "r²SCAN", "program": "dft", "energy_above_hull_meV_per_atom": 0, "magnetic_order": "antiferromagnetic"}, "notes_on_the_results": {"notes": ["Another cut of this face gives 2.31 J/m², as the mean of its two sides.", "The remaining notes are on the crystal's structure and ground state.", "In its magnetic order, a distortion shifts atoms by up to 0.03 Å, which is averaged out in the structure that is given."]}, "run_times": {"this_property": ["The learned potential PET-OMat, first guess at the structure, which DFT may not use (24 atoms): 12 s on 4 vCPUs (Intel Xeon).", "The learned potential PET-OMat, screening and relaxations of candidate slabs, 3 runs (at most 96 atoms): from 49 s (1 face) to 2.9 min (8 faces) on 16 vCPUs (AMD EPYC), summing to 5.6 min.", "r²SCAN relaxation in a fixed cell, 5 runs (spin-polarised, cell with vacuum): from 4.0 min (48 atoms, 28 k-points, 5 steps) to 20 min (48 atoms, 35 k-points, 9 steps) on 16 vCPUs, summing to 49 min.", "r²SCAN relaxation in a fixed cell (72 atoms, 16 k-points, spin-polarised, cell with vacuum, 8 steps): 16 s on one H100 GPU.", "r²SCAN relaxation in a fixed cell (96 atoms, 20 k-points, spin-polarised, cell with vacuum, 8 steps): 43 min on 32 vCPUs (Intel Xeon).", "r²SCAN single point, 7 runs (spin-polarised): from 2.5 min (24 atoms, 576 k-points) to 14 min (48 atoms, 66 k-points, cell with vacuum) on 16 vCPUs, summing to 41 min.", "r²SCAN single point, 3 runs (spin-polarised): from 7 s (24 atoms, 594 k-points) to 12 s (48 atoms, 77 k-points, cell with vacuum) on one H100 GPU, summing to 30 s.", "r²SCAN single point (96 atoms, 42 k-points, spin-polarised, cell with vacuum): 25 min on 32 vCPUs (Intel Xeon).", "Together these used 62 vCPU-hours and 46 s of an H100.", "These runs were for 7 cuts of its faces together."]}}